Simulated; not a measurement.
{"formula": "KCN", "space_group": "Pmmn", "property": "the elastic constants, and the bulk, shear and Young's moduli", "method": {"name": "small strains, starting from the crystal as relaxed in rev-vdW-DF2", "program": "VASP 6.6.1", "run_in": "rev-vdW-DF2", "as_run": ["VASP strained the relaxed crystal, in rev-vdW-DF2."], "by_quantity": ["bulk modulus: rev-vdW-DF2, Hill's mean", "elastic constant C₁₁, elastic constant C₁₂, elastic constant C₁₃, elastic constant C₃₃, elastic constant C₄₄, elastic constant C₆₆: rev-vdW-DF2; in the model cell's axes, which needn't be the real crystal's"], "in_general": "The cell is strained slightly along each independent direction, its atoms are relaxed, and the elastic constants are read from the stresses, in the ground state's own method and magnetic order. The moduli are Hill's means for a dense polycrystal at 0 K. They say how a perfect crystal gives at first, and nothing of when it yields or breaks. Our DFT code, VASP or ABINIT gives the forces and stresses, and our own scripts fit the constants to them. Outside our DFT code they also relax the atoms, and they correct VASP's stress for its cutoff.", "caveats": ["At room temperature it is cubic, with its CN ions oriented at random. This is the ordered orthorhombic form that it takes when cold."]}, "notes": ["VASP strained the relaxed crystal, in rev-vdW-DF2."], "caution": "Some of these results are doubtful; see the notes after them.", "values": {"bulk_modulus_in_GPa": 18, "shear_modulus_in_GPa": 6, "Young's_modulus_in_GPa": 16}, "structure": {"origin_choice": 2, "cell": {"a": 4.156, "b": 6.063, "c": 5.296}, "sites": [["K", "2a", 0.25, 0.25, 0.2251], ["C", "2b", 0.25, 0.75, 0.3617], ["N", "2b", 0.25, 0.75, 0.1395]], "relaxed_in": "rev-vdW-DF2", "starting_structure": "a calculated one from the Materials Cloud three-dimensional crystals database, as copied in the data set Massive Atomic Diversity"}, "notes_on_the_results": {"notes": ["Elastic constants in GPa (atoms relaxed under strains of about 1%, x along a and y in the plane of a and b): C₁₁ = 28.3, C₁₂ = 2.9, C₁₃ = 21.2, C₂₂ = 36.6, C₂₃ = 4.8, C₃₃ = 41.9, C₄₄ = 2.4, C₅₅ = 4.9, C₆₆ = 4.2.", "A polycrystal, by Hill's mean: bulk modulus 17.7 GPa, shear modulus 6.1 GPa, Young's modulus 16.4 GPa, Poisson's ratio 0.35. The crystal is so anisotropic that the mean is only a rough guide, since Reuss's and Voigt's bounds put the shear modulus between 4.7 and 7.5 GPa."]}, "run_times": {"this_calculation": ["The learned potential PET-OMat, finite-difference Hessian to precondition DFT's relaxation, 7 runs (6 atoms): 7 to 8 s each on 4 vCPUs (AMD EPYC), summing to 54 s.", "VASP, rev-vdW-DF2 relaxation in a fixed cell for the elastic constants, 7 runs (6 atoms, 144 k-points): from 40 s (2 steps) to 2.9 min (8 steps) on 16 vCPUs, summing to 12 min.", "Together these used 3.2 vCPU-hours."]}}